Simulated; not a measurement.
{"formula": "RhPSe", "space_group": "P2_13", "property": "electric field gradients and quadrupole couplings", "method": {"name": "r²SCAN", "program": "dft", "known_error": "In our tests on 74 crystals, 83 quadrupole couplings of various elements lay typically 10% from the measured ones, and within 25% four times in five, though small ones can be far off."}, "notes": ["The gradients are for atoms at rest. Vzz is the tensor's principal value of largest size.", "The remaining notes are on the crystal's structure and ground state.", "A real form can lie above another if it is made at high pressure or temperature. DFT can also misrank two forms, as r²SCAN puts rutile above anatase, and hcp Co above bcc.", "The gap in r²SCAN is typically 20 to 30% too narrow, by our tests."], "values": {"sites": {"Rh": {"Vzz_1e21_V_per_m2": -4.51, "asymmetry": 0.0}, "P": {"Vzz_1e21_V_per_m2": 9.36, "asymmetry": 0.0, "Vzz_axis": "along ⟨111⟩ (towards a neighbouring Se)"}, "Se": {"Vzz_1e21_V_per_m2": 16.7, "asymmetry": 0.0}}}, "structure": {"cell": {"a": 5.827}, "sites": [["Rh", "4a", 0.0138, 0.0138, 0.0138], ["P", "4a", 0.6136, 0.6136, 0.6136], ["Se", "4a", 0.3849, 0.3849, 0.3849]], "relaxed_in": "r²SCAN", "starting_structure": "a calculated one from the Materials Project"}, "ground_state": {"method": "r²SCAN", "program": "dft", "energy_above_hull_meV_per_atom": 20, "magnetic_order": "none"}, "notes_on_the_results": {"notes": ["By Löwdin's projections, P's p orbital along the axis of Vzz holds 0.91 electrons, and the two across it 1.23 each on average. These counts move charge from anions to cations, so they compare only between sites with like neighbours, and to about 0.03 electron. They can explain a change of tens of percent in a gradient, but no smaller one.", "The remaining notes are on the crystal's structure and ground state.", "The crystal lies 20 meV per atom above another structure of this formula, one from Alexandria in space group Pca2_1."]}, "run_times": {"this_property": ["r²SCAN single point with electric field gradients (12 atoms, 250 k-points): 9 s on 4 vCPUs (AMD EPYC).", "r²SCAN single point (12 atoms, 250 k-points): 10 s on 4 vCPUs (AMD EPYC).", "Together these used 76 vCPU-seconds."]}}